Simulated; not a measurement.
{"formula": "BaCa2CuF8", "space_group": "P-1", "property": "electric field gradients and quadrupole couplings", "method": {"name": "r²SCAN+U (U = 3 eV on Cu)", "program": "dft", "known_error": "In our tests on 74 crystals, none a known magnet or with a U, 83 quadrupole couplings lay typically 10% from the measured ones, but small ones can be far off, and in four salts with nearly degenerate d orbitals Fe's Mössbauer splittings were mostly 1.6 to 3 times too large."}, "notes": ["The gradients are for atoms at rest. Vzz is the tensor's principal value of largest size. A coupling is the size of eQVzz/h, for the isotope's tabulated quadrupole moment Q (Stone, IAEA, INDC(NDS)-0833, 2021). A site's number counts its element's sites in the structure's order.", "The gradients are those of the magnetic state, whose order, uneven filling of the orbitals or slight distortion can give a site a gradient or an asymmetry that the structure's symmetry forbids. Where it makes a site's atoms differ, the largest is given. An NQR line leaves out the hyperfine field of that order, which would split it.", "The remaining notes are on the crystal's structure and ground state.", "In our tests on five chlorides and bromides, the gap in r²SCAN with a U was up to 1.5 eV too narrow. We have tested no fluoride, whose gap may be several eV too narrow.", "r²SCAN+U can choose the wrong magnetic order, or give one to a crystal that really has none."], "caution": "Some of these results are doubtful; see the notes after them.", "values": {"sites": {"Ba": {"Vzz_1e21_V_per_m2": -17.1, "asymmetry": 0.93, "isotope": "137Ba", "quadrupole_coupling_size_MHz": 97.6, "highest_NQR_line_MHz": 55.5}, "Ca": {"Vzz_1e21_V_per_m2": 1.81, "asymmetry": 0.71, "isotope": "43Ca", "quadrupole_coupling_size_MHz": 1.79, "highest_NQR_line_MHz": 0.362}, "Cu": {"Vzz_1e21_V_per_m2": -15.1, "asymmetry": 0.06, "Vzz_axis": "at 89° to its shortest bond (to F)", "isotope": "63Cu", "quadrupole_coupling_size_MHz": 80.1, "highest_NQR_line_MHz": 40.1}, "F1": {"Vzz_1e21_V_per_m2": -1.87, "asymmetry": 0.5}, "F2": {"Vzz_1e21_V_per_m2": 8.63, "asymmetry": 0.3}, "F3": {"Vzz_1e21_V_per_m2": 8.74, "asymmetry": 0.38}, "F4": {"Vzz_1e21_V_per_m2": 2.25, "asymmetry": 0.75}}}, "structure": {"cell": {"a": 4.297, "b": 5.472, "c": 7.67, "alpha": 89.72, "beta": 84.87, "gamma": 87.16}, "sites": [["Ba", "1a", 0, 0, 0], ["Ca", "2i", 0.4425, 0.5008, 0.2611], ["Cu", "1b", 0, 0, 0.5], ["F", "2i", 0.0629, 0.3603, 0.7601], ["F", "2i", 0.2002, 0.1313, 0.2987], ["F", "2i", 0.3233, 0.7394, 0.5095], ["F", "2i", 0.4962, 0.7299, 0.9993]], "relaxed_in": "r²SCAN+U (U = 3 eV on Cu)", "starting_structure": "a calculated one from the Alexandria database"}, "ground_state": {"method": "r²SCAN+U", "program": "dft", "energy_above_hull_meV_per_atom": 89, "magnetic_order": "antiferromagnetic", "kind_of_order_is_decided_in_this_method": false}, "notes_on_the_results": {"notes": ["By Löwdin's projections, Cu's d orbitals hold 9.16 electrons, and dxy + dx²−y² − (dxz + dyz)/2 − dz² is −0.74, with z along the axis of Vzz. These counts move charge from anions to cations, so they compare only between sites with like neighbours, and to about 0.03 electron. A positive imbalance makes Vzz more positive, but uneven p orbitals, which aren't counted, often outweigh it.", "Where the asymmetry is near 1, Vzz's sign and axis say little.", "The remaining notes are on the crystal's structure and ground state.", "The magnetic order is undecided, since the lowest states are too close to rank with confidence.", "The gap depends on the order: in r²SCAN+U and on the same k-points, another state, with a net moment of 1.0 μB per formula unit, has a gap that is 0.13 eV narrower.", "The electrons with a U may settle in several states, and this is the lowest that a search found in this cell."]}, "run_times": {"this_property": ["r²SCAN+U single point with electric field gradients (24 atoms, 112 k-points, spin-polarised): 35 s on 16 vCPUs (AMD EPYC).", "r²SCAN+U single point (24 atoms, 112 k-points, spin-polarised): 53 s on 16 vCPUs (AMD EPYC).", "Together these used 23 vCPU-minutes."]}}